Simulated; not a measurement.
{"formula": "GaV2O5", "space_group": "P-1", "property": "effective masses", "method": {"name": "r²SCAN+U without spin–orbit coupling or phonons, as the bare bands' conductivity masses, averaged over each edge's carriers at 300 K", "program": "The DFT code and BoltzTraP2 26.3.1"}, "notes": ["A carrier's mass is the harmonic mean over directions.", "The distance to the next band is the least at one k-point, among the states within 0.1 eV of the edge.", "The moments are held in their order, which a real crystal may have lost at 300 K. Another order, even of nearly the same energy, can halve or double a heavy mass.", "Values are capped at 50 mₑ. A heavier mass is only rough, and the interpolation's noise can make it far too light.", "These masses can depend strongly on the U, and with the same U two codes differed by a quarter in one of our tests. Real carriers in such a crystal may hop as small polarons, which are left out.", "The remaining notes are on the crystal's structure and ground state.", "In our tests on oxides, the gap in r²SCAN with a U missed measured ones by 0.5 eV on average, and was about as often too wide as too narrow.", "r²SCAN+U can choose the wrong magnetic order, or give one to a crystal that really has none."], "caution": "Some of these results are doubtful; see the notes after them.", "values": {"electron_mass_mₑ": 2.7, "electron_masses_by_direction_mₑ": {"at 3° from b": 1.7, "at 13° from a": 1.9, "normal to the ab plane": "over 50"}, "electron_density_of_states_mass_mₑ": 2.5, "effective_density_of_conduction_states_at_300_K_per_cm3": 9.9e+19, "distance_to_the_next_conduction_band_of_its_spin_eV": 0.22, "hole_mass_mₑ": 22, "hole_masses_by_direction_mₑ": {"along a": 7.6, "at 9° from the normal to the ac plane": "over 50", "normal to the ab plane": "over 50"}, "hole_density_of_states_mass_mₑ": 8.9, "effective_density_of_valence_states_at_300_K_per_cm3": 6.7e+20, "distance_to_the_next_valence_band_of_its_spin_eV": 0.05}, "structure": {"cell": {"a": 6.036, "b": 8.994, "c": 9.776, "alpha": 95.12, "beta": 107.92, "gamma": 99.58}, "sites": [["Ga", "2i", 0.0603, 0.6882, 0.2778], ["Ga", "2i", 0.21, 0.6188, 0.613], ["Ga", "2i", 0.4363, 0.3094, 0.7227], ["V", "1a", 0, 0, 0], ["V", "1d", 0.5, 0, 0], ["V", "2i", 0.0665, 0.9663, 0.65], ["V", "2i", 0.1379, 0.6469, 0.9495], ["V", "2i", 0.2958, 0.3794, 0.3858], ["V", "2i", 0.3645, 0.3533, 0.052], ["V", "2i", 0.4305, 0.0258, 0.3465], ["O", "2i", 0.0012, 0.2378, 0.3883], ["O", "2i", 0.0596, 0.4005, 0.9184], ["O", "2i", 0.0818, 0.5415, 0.3992], ["O", "2i", 0.1081, 0.0226, 0.2137], ["O", "2i", 0.1466, 0.198, 0.6972], ["O", "2i", 0.1817, 0.3778, 0.1805], ["O", "2i", 0.2069, 0.8454, 0.9918], ["O", "2i", 0.238, 0.001, 0.4999], ["O", "2i", 0.294, 0.1545, 0.012], ["O", "2i", 0.3153, 0.6255, 0.8201], ["O", "2i", 0.3519, 0.7991, 0.3048], ["O", "2i", 0.3833, 0.9784, 0.7869], ["O", "2i", 0.4081, 0.4565, 0.6017], ["O", "2i", 0.4419, 0.6001, 0.0818], ["O", "2i", 0.4895, 0.7538, 0.6079]], "relaxed_in": "r²SCAN+U (U = 1 eV on V)", "starting_structure": "a calculated one from the Materials Project"}, "ground_state": {"method": "r²SCAN+U", "program": "dft", "energy_above_hull_meV_per_atom": 1, "magnetic_order": "antiferromagnetic"}, "notes_on_the_results": {"notes": ["Electrons: 1.69 mₑ at 3° from b, 1.94 at 13° from a and over 100000 normal to the ab plane, with a harmonic mean of 2.71. Their density-of-states mass, with all bands and valleys, is 2.50 mₑ. At the edge's own wavevector, the next band of its spin lies 0.32 eV higher. Among the states within 0.1 eV of the edge, that vertical distance falls to about 0.22 eV.", "Holes: 7.64 mₑ along a, 200 at 9° from the normal to the ac plane and 4800 normal to the ab plane, with a harmonic mean of 22.0. Their density-of-states mass, with all bands and valleys, is 8.89 mₑ. At the edge's own wavevector, the next band of its spin lies 0.24 eV lower. Among the states within 0.1 eV of the edge, that vertical distance falls to about 0.05 eV.", "The gap of these bands, 0.12 eV, is well under HSE06's, 1.05, but HSE06 can overstate the gaps of such compounds, so either may be the nearer.", "The real crystal may be a metal, without these band edges.", "The magnetic cell is twice as large as the crystal's primitive cell. That folds the bands, so the next band can be the same one, brought from another wavevector."], "on_the_method": {"known_error": "We have no test on magnets or on bands as narrow as its holes', whose masses depend strongly on the functional and the U, and whose real carriers often hop as small polarons."}}, "run_times": {"this_property": ["r²SCAN+U single point with band energies, 6 runs (96 atoms, 96 k-points, spin-polarised): from 5.9 min (bands at 34 k-points) to 16 min (bands at 160 k-points) on 16 vCPUs (AMD EPYC), summing to 69 min.", "BoltzTraP2, band interpolation and Boltzmann transport (96 atoms, 24 bands, 149 irreducible k-points): 4 s on 4 vCPUs (AMD EPYC).", "Together these used 18 vCPU-hours."]}}